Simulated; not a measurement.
{"material": "amorphous Zn₀.₉Ga₀.₁O₀.₇₆N₀.₁₉ on GaN", "family": "amorphous insulators on GaN and silicon carbide", "design": {"channel": "GaN", "host": "Zn", "guest": "Ga", "share": 0.1, "nitrogen": 0.2}, "what": "one periodic stack of amorphous Zn₀.₉Ga₀.₁O₀.₇₆N₀.₁₉ and GaN(0001), with two interfaces", "formula": "Ga128Zn70H18N136O67", "method": "Quenched from the melt with the learned potential PET-MAD, and partly relaxed in r²SCAN with the channel's inner planes held. The barriers use this stack's line-up, HSE06 edges for the channel, and dielectric-dependent PBE0 edges for the vibrating glass. The channel is two mirrored halves, whose backs are capped with hydrogen and face each other across a gap.", "check_against_measurements": {"summary": "Barriers for holes were compared with 18 photoemission values from three groups, mostly of simple oxides on GaN. A change of insulator within one group's values was 0.63 eV off, against 1.03 eV for predicting no change, but among the metal oxides alone it was hardly better than predicting no change. Barriers for electrons failed the same check (1.6 eV off, no better than no change), and oxynitrides, the interface's own dipole and the other properties are unchecked.", "properties": {"barrier for holes": {"bar": "missed, with an error in a change of 0.63 eV, where 0.5 was allowed and predicting no change gives 1.03", "least_change_taken_as_resolved": "0.65 eV"}}, "failed": {"barrier for electrons": "an error in a change of 1.63 eV, against a bar of 0.50 and 1.60 for predicting no change"}}, "known_limit": "Against 12 measured cases on GaN and SiC, ten of this method's conduction edges were within about 0.8 eV, as often high as low. MgO's was about 3 eV too low, and that of an oxide of Al and Ti 1.5 eV too high. So a change in the barrier for electrons between insulators was no better than predicting none.", "caveats": ["By our own rule, a cell is partly crystallised if its cations' strongest Bragg peak is over half a perfect crystal's. Glassy ones have 0.15 to 0.4 of it, and some lie between.", "The hybrid's gaps of these glasses can miss those of real films by about 2 eV either way. Silica's is 9.9 eV against a measured 8.9 (Afanas'ev and Stesmans, 2000), and MgO's barriers on GaN are 2.3 eV for holes and 0.1 for electrons, against a measured 1.2 and 2.8 (Supardan and colleagues, 2019)."], "against_photoemission": "This very pair wasn't compared. In the check's ZnO on GaN, the barrier for holes is 0.71 eV below one group's measured value. Nitrogen moves the valence edge, and this design may miss by another amount.", "quench_ps": 14.7, "partly_crystallised": false, "strongest_bragg_peak_of_the_cations": 0.481, "barriers_ev": {"electrons": -0.911, "holes": 0.0}, "r2scan_gap_at_one_k_point_ev": 1.102, "largest_force_left_ev_angstrom": 0.087, "structure_from_learned_potential": {"lattice_angstrom": [[9.567, 5.524, 0.0], [-9.567, 5.524, 0.0], [0.0, 0.0, 50.382]], "sites_fractional": [["Ga", 0.0007, 0.4979, 0.5564], ["Ga", 0.1694, 0.8355, 0.5581], ["Ga", 0.0007, 0.999, 0.5572], ["Ga", 0.1659, 0.331, 0.5569], ["Ga", 0.334, 0.6637, 0.5567], ["Ga", 0.3366, 0.1679, 0.5578], ["Ga", 0.5012, 0.4982, 0.5567], ["Ga", 0.668, 0.8317, 0.5546], ["Ga", 0.4982, 0.9982, 0.5533], ["Ga", 0.6681, 0.3311, 0.5577], ["Ga", 0.8361, 0.6656, 0.5571], ["Ga", 0.8303, 0.1657, 0.558], ["N", 0.1671, 0.6655, 0.5443], ["N", 0.332, 0.0002, 0.5432], ["N", 0.1665, 0.1652, 0.5444], ["N", 0.3334, 0.4966, 0.5442], ["N", 0.5001, 0.8297, 0.5431], ["N", 0.5043, 0.3341, 0.5442], ["N", 0.6689, 0.6647, 0.5442], ["N", 0.8346, 0.0017, 0.5446], ["N", 0.6681, 0.167, 0.5439], ["N", 0.8338, 0.4983, 0.5447], ["N", 0.0002, 0.8327, 0.5446], ["N", 0.9982, 0.3298, 0.5447], ["Ga", 0.1669, 0.6671, 0.5056], ["Ga", 0.3321, 0.0, 0.505], ["Ga", 0.167, 0.1664, 0.5057], ["Ga", 0.3333, 0.4995, 0.5054], ["Ga", 0.4995, 0.8322, 0.5046], ["Ga", 0.5005, 0.333, 0.5056], ["Ga", 0.667, 0.6658, 0.5052], ["Ga", 0.8342, 0.001, 0.5055], ["Ga", 0.6676, 0.1676, 0.5051], ["Ga", 0.8332, 0.4997, 0.5056], ["Ga", 0.0004, 0.8334, 0.5057], ["Ga", 0.9998, 0.3327, 0.5056], ["N", 0.0, 0.5, 0.4926], ["N", 0.1667, 0.8333, 0.4926], ["N", 0.0, 0.0, 0.4926], ["N", 0.1667, 0.3333, 0.4926], ["N", 0.3333, 0.6667, 0.4926], ["N", 0.3333, 0.1667, 0.4926], ["N", 0.5, 0.5, 0.4926], ["N", 0.6667, 0.8333, 0.4926], ["N", 0.5, 0.0, 0.4926], ["N", 0.6667, 0.3333, 0.4926], ["N", 0.8333, 0.6667, 0.4926], ["N", 0.8333, 0.1667, 0.4926], ["Ga", 0.0, 0.5, 0.4538], ["Ga", 0.1667, 0.8333, 0.4538], ["Ga", 0.0, 0.0, 0.4538], ["Ga", 0.1667, 0.3333, 0.4538], ["Ga", 0.3333, 0.6667, 0.4538], ["Ga", 0.3333, 0.1667, 0.4538], ["Ga", 0.5, 0.5, 0.4538], ["Ga", 0.6667, 0.8333, 0.4538], ["Ga", 0.5, 0.0, 0.4538], ["Ga", 0.6667, 0.3333, 0.4538], ["Ga", 0.8333, 0.6667, 0.4538], ["Ga", 0.8333, 0.1667, 0.4538], ["N", 0.1667, 0.6667, 0.4411], ["N", 0.3333, 1.0, 0.4411], ["N", 0.1667, 0.1667, 0.4411], ["N", 0.3333, 0.5, 0.4411], ["N", 0.5, 0.8333, 0.4411], ["N", 0.5, 0.3333, 0.4411], ["N", 0.6667, 0.6667, 0.4411], ["N", 0.8333, 1.0, 0.4411], ["N", 0.6667, 0.1667, 0.4411], ["N", 0.8333, 0.5, 0.4411], ["N", 0.0, 0.8333, 0.4411], ["N", 1.0, 0.3333, 0.4411], ["Ga", 0.1667, 0.6667, 0.4023], ["Ga", 0.3333, 1.0, 0.4023], ["Ga", 0.1667, 0.1667, 0.4023], ["Ga", 0.3333, 0.5, 0.4023], ["Ga", 0.5, 0.8333, 0.4023], ["Ga", 0.5, 0.3333, 0.4023], ["Ga", 0.6667, 0.6667, 0.4023], ["Ga", 0.8333, 1.0, 0.4023], ["Ga", 0.6667, 0.1667, 0.4023], ["Ga", 0.8333, 0.5, 0.4023], ["Ga", 0.0, 0.8333, 0.4023], ["Ga", 1.0, 0.3333, 0.4023], ["N", 0.0, 0.5, 0.3895], ["N", 0.1667, 0.8333, 0.3895], ["N", 0.0, 0.0, 0.3895], ["N", 0.1667, 0.3333, 0.3895], ["N", 0.3333, 0.6667, 0.3895], ["N", 0.3333, 0.1667, 0.3895], ["N", 0.5, 0.5, 0.3895], ["N", 0.6667, 0.8333, 0.3895], ["N", 0.5, 0.0, 0.3895], ["N", 0.6667, 0.3333, 0.3895], ["N", 0.8333, 0.6667, 0.3895], ["N", 0.8333, 0.1667, 0.3895], ["Ga", 0.0, 0.5, 0.3507], ["Ga", 0.1667, 0.8333, 0.3507], ["Ga", 0.0, 0.0, 0.3507], ["Ga", 0.1667, 0.3333, 0.3507], ["Ga", 0.3333, 0.6667, 0.3507], ["Ga", 0.3333, 0.1667, 0.3507], ["Ga", 0.5, 0.5, 0.3507], ["Ga", 0.6667, 0.8333, 0.3507], ["Ga", 0.5, 0.0, 0.3507], ["Ga", 0.6667, 0.3333, 0.3507], ["Ga", 0.8333, 0.6667, 0.3507], ["Ga", 0.8333, 0.1667, 0.3507], ["N", 0.1667, 0.6667, 0.338], ["N", 0.3333, 1.0, 0.338], ["N", 0.1667, 0.1667, 0.338], ["N", 0.3333, 0.5, 0.338], ["N", 0.5, 0.8333, 0.338], ["N", 0.5, 0.3333, 0.338], ["N", 0.6667, 0.6667, 0.338], ["N", 0.8333, 1.0, 0.338], ["N", 0.6667, 0.1667, 0.338], ["N", 0.8333, 0.5, 0.338], ["N", 0.0, 0.8333, 0.338], ["N", 1.0, 0.3333, 0.338], ["H", 0.3333, 1.0, 0.3178], ["H", 0.1667, 0.1667, 0.3178], ["H", 0.3333, 0.5, 0.3178], ["H", 0.5, 0.8333, 0.3178], ["H", 0.6667, 0.6667, 0.3178], ["H", 0.6667, 0.1667, 0.3178], ["H", 0.8333, 0.5, 0.3178], ["H", 0.0, 0.8333, 0.3178], ["H", 1.0, 0.3333, 0.3178], ["Ga", 0.0007, 0.5048, 0.0015], ["Ga", 0.1652, 0.8353, 0.0003], ["Ga", 0.0005, 0.0003, 0.9997], ["Ga", 0.167, 0.3312, 0.9981], ["Ga", 0.3351, 0.6638, 0.998], ["Ga", 0.3375, 0.1665, 0.9972], ["Ga", 0.4976, 0.4991, 0.0019], ["Ga", 0.668, 0.8386, 0.9983], ["Ga", 0.4953, 0.9963, 0.0021], ["Ga", 0.6684, 0.3353, 0.999], ["Ga", 0.83, 0.6661, 0.0017], ["Ga", 0.8313, 0.1677, 0.9997], ["N", 0.1706, 0.6697, 0.0121], ["N", 0.3306, 0.0004, 0.0131], ["N", 0.1693, 0.1667, 0.0115], ["N", 0.3291, 0.4969, 0.0127], ["N", 0.4991, 0.8301, 0.0128], ["N", 0.5023, 0.3332, 0.0121], ["N", 0.6642, 0.6699, 0.0128], ["N", 0.8344, 0.002, 0.0124], ["N", 0.6641, 0.1678, 0.0125], ["N", 0.8314, 0.4993, 0.0133], ["N", 0.9982, 0.8334, 0.0129], ["N", 0.0014, 0.335, 0.0119], ["Ga", 0.1683, 0.6676, 0.0512], ["Ga", 0.3328, 0.0006, 0.0516], ["Ga", 0.1677, 0.1671, 0.0506], ["Ga", 0.332, 0.4996, 0.0513], ["Ga", 0.5, 0.832, 0.0513], ["Ga", 0.5002, 0.3324, 0.0512], ["Ga", 0.6663, 0.6678, 0.0515], ["Ga", 0.8333, 0.9999, 0.0512], ["Ga", 0.6668, 0.1673, 0.0514], ["Ga", 0.8326, 0.4993, 0.0519], ["Ga", 0.0002, 0.8339, 0.0516], ["Ga", 0.0007, 0.3331, 0.051], ["N", 0.0, 0.5, 0.0643], ["N", 0.1667, 0.8333, 0.0643], ["N", 0.0, 0.0, 0.0643], ["N", 0.1667, 0.3333, 0.0643], ["N", 0.3333, 0.6667, 0.0643], ["N", 0.3333, 0.1667, 0.0643], ["N", 0.5, 0.5, 0.0643], ["N", 0.6667, 0.8333, 0.0643], ["N", 0.5, 0.0, 0.0643], ["N", 0.6667, 0.3333, 0.0643], ["N", 0.8333, 0.6667, 0.0643], ["N", 0.8333, 0.1667, 0.0643], ["Ga", 0.0, 0.5, 0.1031], ["Ga", 0.1667, 0.8333, 0.1031], ["Ga", 0.0, 0.0, 0.1031], ["Ga", 0.1667, 0.3333, 0.1031], ["Ga", 0.3333, 0.6667, 0.1031], ["Ga", 0.3333, 0.1667, 0.1031], ["Ga", 0.5, 0.5, 0.1031], ["Ga", 0.6667, 0.8333, 0.1031], ["Ga", 0.5, 0.0, 0.1031], ["Ga", 0.6667, 0.3333, 0.1031], ["Ga", 0.8333, 0.6667, 0.1031], ["Ga", 0.8333, 0.1667, 0.1031], ["N", 0.1667, 0.6667, 0.1158], ["N", 0.3333, 1.0, 0.1158], ["N", 0.1667, 0.1667, 0.1158], ["N", 0.3333, 0.5, 0.1158], ["N", 0.5, 0.8333, 0.1158], ["N", 0.5, 0.3333, 0.1158], ["N", 0.6667, 0.6667, 0.1158], ["N", 0.8333, 1.0, 0.1158], ["N", 0.6667, 0.1667, 0.1158], ["N", 0.8333, 0.5, 0.1158], ["N", 0.0, 0.8333, 0.1158], ["N", 1.0, 0.3333, 0.1158], ["Ga", 0.1667, 0.6667, 0.1546], ["Ga", 0.3333, 1.0, 0.1546], ["Ga", 0.1667, 0.1667, 0.1546], ["Ga", 0.3333, 0.5, 0.1546], ["Ga", 0.5, 0.8333, 0.1546], ["Ga", 0.5, 0.3333, 0.1546], ["Ga", 0.6667, 0.6667, 0.1546], ["Ga", 0.8333, 1.0, 0.1546], ["Ga", 0.6667, 0.1667, 0.1546], ["Ga", 0.8333, 0.5, 0.1546], ["Ga", 0.0, 0.8333, 0.1546], ["Ga", 1.0, 0.3333, 0.1546], ["N", 0.0, 0.5, 0.1674], ["N", 0.1667, 0.8333, 0.1674], ["N", 0.0, 0.0, 0.1674], ["N", 0.1667, 0.3333, 0.1674], ["N", 0.3333, 0.6667, 0.1674], ["N", 0.3333, 0.1667, 0.1674], ["N", 0.5, 0.5, 0.1674], ["N", 0.6667, 0.8333, 0.1674], ["N", 0.5, 0.0, 0.1674], ["N", 0.6667, 0.3333, 0.1674], ["N", 0.8333, 0.6667, 0.1674], ["N", 0.8333, 0.1667, 0.1674], ["Ga", 0.0, 0.5, 0.2062], ["Ga", 0.1667, 0.8333, 0.2062], ["Ga", 0.0, 0.0, 0.2062], ["Ga", 0.1667, 0.3333, 0.2062], ["Ga", 0.3333, 0.6667, 0.2062], ["Ga", 0.3333, 0.1667, 0.2062], ["Ga", 0.5, 0.5, 0.2062], ["Ga", 0.6667, 0.8333, 0.2062], ["Ga", 0.5, 0.0, 0.2062], ["Ga", 0.6667, 0.3333, 0.2062], ["Ga", 0.8333, 0.6667, 0.2062], ["Ga", 0.8333, 0.1667, 0.2062], ["N", 0.1667, 0.6667, 0.2189], ["N", 0.3333, 1.0, 0.2189], ["N", 0.1667, 0.1667, 0.2189], ["N", 0.3333, 0.5, 0.2189], ["N", 0.5, 0.8333, 0.2189], ["N", 0.5, 0.3333, 0.2189], ["N", 0.6667, 0.6667, 0.2189], ["N", 0.8333, 1.0, 0.2189], ["N", 0.6667, 0.1667, 0.2189], ["N", 0.8333, 0.5, 0.2189], ["N", 0.0, 0.8333, 0.2189], ["N", 1.0, 0.3333, 0.2189], ["H", 0.3333, 1.0, 0.2392], ["H", 0.1667, 0.1667, 0.2392], ["H", 0.3333, 0.5, 0.2392], ["H", 0.5, 0.8333, 0.2392], ["H", 0.6667, 0.6667, 0.2392], ["H", 0.6667, 0.1667, 0.2392], ["H", 0.8333, 0.5, 0.2392], ["H", 0.0, 0.8333, 0.2392], ["H", 1.0, 0.3333, 0.2392], ["Ga", 0.4991, 0.8292, 0.6045], ["N", 0.9298, 0.7636, 0.9148], ["Zn", 0.3718, 0.2146, 0.7653], ["Zn", 0.4596, 0.5309, 0.8933], ["O", 0.2824, 0.1318, 0.8389], ["Ga", 0.8548, 0.3439, 0.9485], ["Zn", 0.7433, 0.8563, 0.7601], ["O", 0.7498, 0.1111, 0.6976], ["Zn", 0.3437, 0.3237, 0.9434], ["Zn", 0.5244, 0.6764, 0.803], ["N", 0.3384, 0.6534, 0.9591], ["Zn", 0.9483, 0.9495, 0.8997], ["Zn", 0.6997, 0.5282, 0.8342], ["O", 0.6654, 0.83, 0.5922], ["Ga", 0.1389, 0.0772, 0.8146], ["O", 0.1895, 0.7467, 0.7648], ["O", 0.2473, 0.888, 0.6832], ["O", 0.7044, 0.0069, 0.7686], ["O", 0.2048, 0.7348, 0.9166], ["O", 0.5995, 0.404, 0.6444], ["Zn", 0.239, 0.932, 0.8399], ["O", 0.6434, 0.522, 0.8692], ["O", 0.1608, 0.3304, 0.5945], ["N", 0.6488, 0.8288, 0.8229], ["Zn", 0.1763, 0.1661, 0.6075], ["O", 0.4986, 0.9859, 0.5898], ["Ga", 0.6523, 0.0095, 0.9478], ["O", 0.9644, 0.033, 0.8271], ["Zn", 0.7686, 0.5243, 0.6704], ["Ga", 0.8212, 0.8462, 0.8345], ["O", 0.92, 0.5464, 0.6474], ["O", 0.8385, 0.9962, 0.6485], ["O", 0.1595, 0.8388, 0.9631], ["O", 1.0, 0.998, 0.9621], ["Zn", 0.5879, 0.9253, 0.7108], ["N", 0.5965, 0.0887, 0.9179], ["N", 0.4005, 0.3463, 0.9053], ["O", 0.8005, 0.8473, 0.8713], ["O", 0.6782, 0.3268, 0.5954], ["O", 0.3749, 0.1875, 0.6926], ["Zn", 0.6635, 0.5152, 0.7721], ["Zn", 0.6737, 0.6651, 0.6099], ["Zn", 0.8808, 0.049, 0.7144], ["Zn", 0.1767, 0.0191, 0.9462], ["N", 0.4521, 0.0753, 0.6426], ["N", 0.3523, 0.1683, 0.9596], ["Zn", 0.5059, 0.3312, 0.6104], ["Zn", 0.24, 0.9375, 0.7727], ["Zn", 0.8538, 0.1649, 0.6659], ["Zn", 0.8695, 0.2032, 0.7655], ["O", 0.6123, 0.6312, 0.9216], ["Zn", 0.3181, 0.0003, 0.7157], ["Zn", 0.983, 0.4575, 0.6718], ["Zn", 0.335, 0.4988, 0.6096], ["O", 0.9916, 0.5164, 0.9644], ["Zn", 0.1591, 0.5018, 0.9462], ["N", 0.3442, 0.1764, 0.5948], ["O", 0.3374, 0.4767, 0.6479], ["O", 0.9147, 0.0974, 0.9108], ["O", 0.5479, 0.2091, 0.8582], ["Zn", 0.4823, 0.033, 0.8841], ["O", 0.752, 0.2002, 0.8094], ["Zn", 0.97, 0.1693, 0.8501], ["O", 0.1558, 0.0304, 0.9056], ["Zn", 0.389, 0.5865, 0.6966], ["O", 0.1946, 0.2055, 0.7874], ["O", 0.6787, 0.6882, 0.6472], ["Zn", 0.9909, 0.683, 0.945], ["Ga", 0.5141, 0.6702, 0.9489], ["Zn", 0.4301, 0.5355, 0.7539], ["O", 0.8484, 0.7047, 0.8231], ["Zn", 0.2761, 0.0576, 0.6599], ["Zn", 0.316, 0.8142, 0.9492], ["O", 0.4853, 0.981, 0.9654], ["O", 0.8363, 0.6616, 0.5949], ["N", 0.2342, 0.0632, 0.7424], ["Zn", 0.0307, 0.3101, 0.8947], ["Zn", 0.5032, 0.1542, 0.9434], ["Zn", 0.8249, 0.9986, 0.6094], ["O", 0.6874, 0.351, 0.9591], ["O", 0.0371, 0.3898, 0.774], ["Zn", 0.0082, 0.8286, 0.6107], ["Zn", 0.1289, 0.8421, 0.9001], ["Zn", 0.7678, 0.67, 0.8924], ["O", 0.1358, 0.9065, 0.8071], ["O", 0.4361, 0.6739, 0.8784], ["Zn", 0.2055, 0.1723, 0.7108], ["O", 0.2169, 0.3533, 0.6982], ["O", 0.5737, 0.9193, 0.6352], ["Zn", 0.4708, 0.2089, 0.8216], ["O", 0.3567, 0.5396, 0.7895], ["Zn", 0.3147, 0.7306, 0.8894], ["Zn", 0.8383, 0.4937, 0.6127], ["Zn", 0.7347, 0.7097, 0.7058], ["Zn", 0.7099, 0.1962, 0.8468], ["O", 0.6679, 0.3467, 0.6941], ["O", 0.9735, 0.4441, 0.7104], ["N", 0.3402, 0.6638, 0.5951], ["O", 0.4778, 0.7856, 0.6828], ["O", 0.5429, 0.5468, 0.698], ["N", 0.6689, 0.8477, 0.9592], ["Zn", 0.046, 0.7793, 0.6817], ["Zn", 0.8305, 0.8246, 0.9458], ["N", 0.0104, 0.3241, 0.6511], ["Zn", 0.5622, 0.07, 0.763], ["Ga", 0.0001, 0.0048, 0.6597], ["O", 0.7205, 0.8615, 0.7198], ["Zn", 0.1721, 0.6695, 0.6036], ["O", 0.6208, 0.004, 0.8649], ["Zn", 0.3319, 0.0051, 0.6087], ["N", 0.1714, 0.8359, 0.5957], ["Zn", 0.5194, 0.5111, 0.6588], ["Zn", 0.069, 0.0652, 0.757], ["Zn", 0.8922, 0.581, 0.7307], ["O", 0.3063, 0.5747, 0.7316], ["Zn", 0.3227, 0.7465, 0.7423], ["Zn", 0.6221, 0.1376, 0.6141], ["O", 0.4919, 0.3933, 0.7494], ["Zn", 0.5457, 0.2321, 0.6663], ["N", 0.8202, 0.1699, 0.962], ["O", 0.0481, 0.8795, 0.6481], ["Zn", 0.9951, 0.3287, 0.6123], ["O", 0.1644, 0.3239, 0.96], ["O", 0.4341, 0.0987, 0.7864], ["Zn", 0.5292, 0.3291, 0.8827], ["O", 0.0007, 0.187, 0.74], ["O", 0.4917, 0.4997, 0.9649], ["O", 0.9926, 0.9977, 0.595], ["Zn", 0.6398, 0.8266, 0.6584], ["Zn", 0.9367, 0.7482, 0.7881], ["Zn", 0.4253, 0.9087, 0.6626], ["Zn", 0.7739, 0.2863, 0.7155], ["O", 0.8207, 0.6608, 0.9651], ["Zn", 0.0449, 0.5641, 0.7731], ["Zn", 0.9816, 0.1577, 0.9476], ["Zn", 0.1865, 0.3754, 0.7888], ["O", 0.5077, 0.5039, 0.5941], ["O", 0.2904, 0.8838, 0.8711], ["O", 0.0231, 0.0352, 0.6949], ["Zn", 0.7519, 0.103, 0.8956], ["O", 0.821, 0.1638, 0.5961], ["O", 0.1677, 0.1641, 0.6475], ["O", 0.6185, 0.3932, 0.8064], ["O", 0.002, 0.4925, 0.5939], ["Zn", 0.5162, 0.3651, 0.7119], ["Ga", 0.1772, 0.329, 0.6621], ["Zn", 0.5952, 0.8214, 0.8608], ["O", 0.7234, 0.2518, 0.7525], ["Zn", 0.6563, 0.5089, 0.947], ["Zn", 0.2407, 0.2051, 0.886], ["O", 0.6181, 0.663, 0.7683], ["O", 0.4507, 0.9413, 0.7324], ["O", 0.1386, 0.2798, 0.8694], ["O", 0.9964, 0.3993, 0.9224], ["Zn", 0.7575, 0.3526, 0.7872], ["N", 0.8642, 0.5591, 0.769], ["Zn", 0.6948, 0.0041, 0.8077], ["N", 0.8737, 0.6612, 0.699], ["O", 0.8742, 0.248, 0.8676], ["O", 0.9246, 0.8971, 0.7711], ["Zn", 0.105, 0.3902, 0.7263]]}, "structure_after_r2scan": {"lattice_angstrom": [[9.567, 5.524, 0.0], [-9.567, 5.524, 0.0], [0.0, 0.0, 50.382]], "sites_fractional": [["Ga", 0.9996, 0.4973, 0.5567], ["Ga", 0.1687, 0.8355, 0.5584], ["Ga", 0.9997, 0.9986, 0.5575], ["Ga", 0.1649, 0.3302, 0.5571], ["Ga", 0.3327, 0.6628, 0.5569], ["Ga", 0.3363, 0.1679, 0.5581], ["Ga", 0.501, 0.4982, 0.5569], ["Ga", 0.6674, 0.8315, 0.555], ["Ga", 0.498, 0.9979, 0.5538], ["Ga", 0.6677, 0.3313, 0.5578], ["Ga", 0.8356, 0.6656, 0.5574], ["Ga", 0.8293, 0.1653, 0.5584], ["N", 0.1661, 0.6653, 0.5444], ["N", 0.3321, 0.0001, 0.5435], ["N", 0.1659, 0.1647, 0.5446], ["N", 0.3328, 0.496, 0.5443], ["N", 0.4996, 0.8295, 0.5433], ["N", 0.5038, 0.334, 0.5443], ["N", 0.6687, 0.6649, 0.5443], ["N", 0.8339, 0.0014, 0.5448], ["N", 0.6674, 0.1667, 0.5441], ["N", 0.8335, 0.4985, 0.5448], ["N", 0.9997, 0.8327, 0.5447], ["N", 0.9974, 0.3294, 0.5448], ["Ga", 0.1667, 0.6671, 0.5057], ["Ga", 0.3322, 0.0001, 0.5053], ["Ga", 0.1669, 0.1664, 0.5058], ["Ga", 0.3332, 0.4994, 0.5055], ["Ga", 0.4995, 0.8323, 0.5048], ["Ga", 0.5005, 0.3331, 0.5057], ["Ga", 0.6671, 0.6659, 0.5054], ["Ga", 0.8342, 0.0011, 0.5056], ["Ga", 0.6676, 0.1676, 0.5053], ["Ga", 0.8332, 0.4998, 0.5057], ["Ga", 0.0003, 0.8334, 0.5058], ["Ga", 0.9997, 0.3327, 0.5057], ["N", 0.0, 0.5, 0.4926], ["N", 0.1667, 0.8333, 0.4926], ["N", 0.0, 0.0, 0.4926], ["N", 0.1667, 0.3333, 0.4926], ["N", 0.3333, 0.6667, 0.4926], ["N", 0.3333, 0.1667, 0.4926], ["N", 0.5, 0.5, 0.4926], ["N", 0.6667, 0.8333, 0.4926], ["N", 0.5, 0.0, 0.4926], ["N", 0.6667, 0.3333, 0.4926], ["N", 0.8333, 0.6667, 0.4926], ["N", 0.8333, 0.1667, 0.4926], ["Ga", 0.0, 0.5, 0.4538], ["Ga", 0.1667, 0.8333, 0.4538], ["Ga", 0.0, 0.0, 0.4538], ["Ga", 0.1667, 0.3333, 0.4538], ["Ga", 0.3333, 0.6667, 0.4538], ["Ga", 0.3333, 0.1667, 0.4538], ["Ga", 0.5, 0.5, 0.4538], ["Ga", 0.6667, 0.8333, 0.4538], ["Ga", 0.5, 0.0, 0.4538], ["Ga", 0.6667, 0.3333, 0.4538], ["Ga", 0.8333, 0.6667, 0.4538], ["Ga", 0.8333, 0.1667, 0.4538], ["N", 0.1667, 0.6667, 0.4411], ["N", 0.3333, 1.0, 0.4411], ["N", 0.1667, 0.1667, 0.4411], ["N", 0.3333, 0.5, 0.4411], ["N", 0.5, 0.8333, 0.4411], ["N", 0.5, 0.3333, 0.4411], ["N", 0.6667, 0.6667, 0.4411], ["N", 0.8333, 1.0, 0.4411], ["N", 0.6667, 0.1667, 0.4411], ["N", 0.8333, 0.5, 0.4411], ["N", 0.0, 0.8333, 0.4411], ["N", 1.0, 0.3333, 0.4411], ["Ga", 0.1667, 0.6667, 0.4023], ["Ga", 0.3333, 1.0, 0.4023], ["Ga", 0.1667, 0.1667, 0.4023], ["Ga", 0.3333, 0.5, 0.4023], ["Ga", 0.5, 0.8333, 0.4023], ["Ga", 0.5, 0.3333, 0.4023], ["Ga", 0.6667, 0.6667, 0.4023], ["Ga", 0.8333, 1.0, 0.4023], ["Ga", 0.6667, 0.1667, 0.4023], ["Ga", 0.8333, 0.5, 0.4023], ["Ga", 0.0, 0.8333, 0.4023], ["Ga", 1.0, 0.3333, 0.4023], ["N", 0.0, 0.5, 0.3895], ["N", 0.1667, 0.8333, 0.3895], ["N", 0.0, 0.0, 0.3895], ["N", 0.1667, 0.3333, 0.3895], ["N", 0.3333, 0.6667, 0.3895], ["N", 0.3333, 0.1667, 0.3895], ["N", 0.5, 0.5, 0.3895], ["N", 0.6667, 0.8333, 0.3895], ["N", 0.5, 0.0, 0.3895], ["N", 0.6667, 0.3333, 0.3895], ["N", 0.8333, 0.6667, 0.3895], ["N", 0.8333, 0.1667, 0.3895], ["Ga", 0.0, 0.5, 0.3507], ["Ga", 0.1667, 0.8333, 0.3507], ["Ga", 0.0, 0.0, 0.3507], ["Ga", 0.1667, 0.3333, 0.3507], ["Ga", 0.3333, 0.6667, 0.3507], ["Ga", 0.3333, 0.1667, 0.3507], ["Ga", 0.5, 0.5, 0.3507], ["Ga", 0.6667, 0.8333, 0.3507], ["Ga", 0.5, 0.0, 0.3507], ["Ga", 0.6667, 0.3333, 0.3507], ["Ga", 0.8333, 0.6667, 0.3507], ["Ga", 0.8333, 0.1667, 0.3507], ["N", 0.1667, 0.6667, 0.338], ["N", 0.3333, 1.0, 0.338], ["N", 0.1667, 0.1667, 0.338], ["N", 0.3333, 0.5, 0.338], ["N", 0.5, 0.8333, 0.338], ["N", 0.5, 0.3333, 0.338], ["N", 0.6667, 0.6667, 0.338], ["N", 0.8333, 1.0, 0.338], ["N", 0.6667, 0.1667, 0.338], ["N", 0.8333, 0.5, 0.338], ["N", 0.0, 0.8333, 0.338], ["N", 1.0, 0.3333, 0.338], ["H", 0.3333, 1.0, 0.3178], ["H", 0.1667, 0.1667, 0.3178], ["H", 0.3333, 0.5, 0.3178], ["H", 0.5, 0.8333, 0.3178], ["H", 0.6667, 0.6667, 0.3178], ["H", 0.6667, 0.1667, 0.3178], ["H", 0.8333, 0.5, 0.3178], ["H", 0.0, 0.8333, 0.3178], ["H", 1.0, 0.3333, 0.3178], ["Ga", 0.0009, 0.5063, 0.0017], ["Ga", 0.1651, 0.8368, 0.0003], ["Ga", 0.0006, 0.0017, 0.9996], ["Ga", 0.167, 0.3328, 0.9982], ["Ga", 0.3351, 0.6653, 0.9981], ["Ga", 0.3373, 0.1678, 0.9973], ["Ga", 0.4976, 0.5003, 0.0019], ["Ga", 0.6683, 0.8399, 0.9984], ["Ga", 0.4953, 0.9977, 0.0022], ["Ga", 0.6684, 0.3368, 0.9989], ["Ga", 0.8299, 0.6672, 0.0016], ["Ga", 0.8316, 0.1692, 0.9998], ["N", 0.1708, 0.6712, 0.0123], ["N", 0.3307, 0.0016, 0.0132], ["N", 0.1694, 0.1682, 0.0116], ["N", 0.3293, 0.4982, 0.0127], ["N", 0.4995, 0.8315, 0.0128], ["N", 0.5026, 0.3346, 0.0122], ["N", 0.6644, 0.6711, 0.0129], ["N", 0.8347, 0.0035, 0.0124], ["N", 0.6642, 0.1692, 0.0126], ["N", 0.8314, 0.5006, 0.0133], ["N", 0.998, 0.8346, 0.013], ["N", 0.0015, 0.3365, 0.012], ["Ga", 0.1684, 0.6679, 0.0512], ["Ga", 0.3327, 0.0007, 0.0516], ["Ga", 0.1676, 0.1673, 0.0506], ["Ga", 0.3319, 0.4997, 0.0513], ["Ga", 0.5, 0.8322, 0.0513], ["Ga", 0.5003, 0.3326, 0.0511], ["Ga", 0.6663, 0.668, 0.0515], ["Ga", 0.8333, 0.0, 0.0511], ["Ga", 0.6666, 0.1676, 0.0514], ["Ga", 0.8324, 0.4995, 0.0518], ["Ga", 0.0001, 0.834, 0.0516], ["Ga", 0.0008, 0.3333, 0.0511], ["N", 0.0, 0.5, 0.0643], ["N", 0.1667, 0.8333, 0.0643], ["N", 0.0, 0.0, 0.0643], ["N", 0.1667, 0.3333, 0.0643], ["N", 0.3333, 0.6667, 0.0643], ["N", 0.3333, 0.1667, 0.0643], ["N", 0.5, 0.5, 0.0643], ["N", 0.6667, 0.8333, 0.0643], ["N", 0.5, 0.0, 0.0643], ["N", 0.6667, 0.3333, 0.0643], ["N", 0.8333, 0.6667, 0.0643], ["N", 0.8333, 0.1667, 0.0643], ["Ga", 0.0, 0.5, 0.1031], ["Ga", 0.1667, 0.8333, 0.1031], ["Ga", 0.0, 0.0, 0.1031], ["Ga", 0.1667, 0.3333, 0.1031], ["Ga", 0.3333, 0.6667, 0.1031], ["Ga", 0.3333, 0.1667, 0.1031], ["Ga", 0.5, 0.5, 0.1031], ["Ga", 0.6667, 0.8333, 0.1031], ["Ga", 0.5, 0.0, 0.1031], ["Ga", 0.6667, 0.3333, 0.1031], ["Ga", 0.8333, 0.6667, 0.1031], ["Ga", 0.8333, 0.1667, 0.1031], ["N", 0.1667, 0.6667, 0.1158], ["N", 0.3333, 1.0, 0.1158], ["N", 0.1667, 0.1667, 0.1158], ["N", 0.3333, 0.5, 0.1158], ["N", 0.5, 0.8333, 0.1158], ["N", 0.5, 0.3333, 0.1158], ["N", 0.6667, 0.6667, 0.1158], ["N", 0.8333, 1.0, 0.1158], ["N", 0.6667, 0.1667, 0.1158], ["N", 0.8333, 0.5, 0.1158], ["N", 0.0, 0.8333, 0.1158], ["N", 1.0, 0.3333, 0.1158], ["Ga", 0.1667, 0.6667, 0.1546], ["Ga", 0.3333, 1.0, 0.1546], ["Ga", 0.1667, 0.1667, 0.1546], ["Ga", 0.3333, 0.5, 0.1546], ["Ga", 0.5, 0.8333, 0.1546], ["Ga", 0.5, 0.3333, 0.1546], ["Ga", 0.6667, 0.6667, 0.1546], ["Ga", 0.8333, 1.0, 0.1546], ["Ga", 0.6667, 0.1667, 0.1546], ["Ga", 0.8333, 0.5, 0.1546], ["Ga", 0.0, 0.8333, 0.1546], ["Ga", 1.0, 0.3333, 0.1546], ["N", 0.0, 0.5, 0.1674], ["N", 0.1667, 0.8333, 0.1674], ["N", 0.0, 0.0, 0.1674], ["N", 0.1667, 0.3333, 0.1674], ["N", 0.3333, 0.6667, 0.1674], ["N", 0.3333, 0.1667, 0.1674], ["N", 0.5, 0.5, 0.1674], ["N", 0.6667, 0.8333, 0.1674], ["N", 0.5, 0.0, 0.1674], ["N", 0.6667, 0.3333, 0.1674], ["N", 0.8333, 0.6667, 0.1674], ["N", 0.8333, 0.1667, 0.1674], ["Ga", 0.0, 0.5, 0.2062], ["Ga", 0.1667, 0.8333, 0.2062], ["Ga", 0.0, 0.0, 0.2062], ["Ga", 0.1667, 0.3333, 0.2062], ["Ga", 0.3333, 0.6667, 0.2062], ["Ga", 0.3333, 0.1667, 0.2062], ["Ga", 0.5, 0.5, 0.2062], ["Ga", 0.6667, 0.8333, 0.2062], ["Ga", 0.5, 0.0, 0.2062], ["Ga", 0.6667, 0.3333, 0.2062], ["Ga", 0.8333, 0.6667, 0.2062], ["Ga", 0.8333, 0.1667, 0.2062], ["N", 0.1667, 0.6667, 0.2189], ["N", 0.3333, 1.0, 0.2189], ["N", 0.1667, 0.1667, 0.2189], ["N", 0.3333, 0.5, 0.2189], ["N", 0.5, 0.8333, 0.2189], ["N", 0.5, 0.3333, 0.2189], ["N", 0.6667, 0.6667, 0.2189], ["N", 0.8333, 1.0, 0.2189], ["N", 0.6667, 0.1667, 0.2189], ["N", 0.8333, 0.5, 0.2189], ["N", 0.0, 0.8333, 0.2189], ["N", 1.0, 0.3333, 0.2189], ["H", 0.3333, 1.0, 0.2392], ["H", 0.1667, 0.1667, 0.2392], ["H", 0.3333, 0.5, 0.2392], ["H", 0.5, 0.8333, 0.2392], ["H", 0.6667, 0.6667, 0.2392], ["H", 0.6667, 0.1667, 0.2392], ["H", 0.8333, 0.5, 0.2392], ["H", 0.0, 0.8333, 0.2392], ["H", 1.0, 0.3333, 0.2392], ["Ga", 0.4971, 0.827, 0.6047], ["N", 0.9289, 0.7667, 0.9148], ["Zn", 0.3682, 0.2143, 0.7663], ["Zn", 0.4575, 0.5327, 0.893], ["O", 0.2778, 0.1327, 0.8398], ["Ga", 0.8556, 0.3469, 0.9486], ["Zn", 0.7386, 0.8576, 0.762], ["O", 0.7483, 0.112, 0.6985], ["Zn", 0.3417, 0.3261, 0.9434], ["Zn", 0.5169, 0.6771, 0.8041], ["N", 0.3386, 0.6563, 0.9592], ["Zn", 0.9465, 0.9528, 0.8995], ["Zn", 0.6934, 0.5309, 0.8346], ["O", 0.6643, 0.8298, 0.5926], ["Ga", 0.1347, 0.0781, 0.8153], ["O", 0.1876, 0.7436, 0.7665], ["O", 0.2482, 0.8868, 0.6836], ["O", 0.7033, 0.0103, 0.7701], ["O", 0.2035, 0.7387, 0.917], ["O", 0.5985, 0.4032, 0.6448], ["Zn", 0.2378, 0.9347, 0.8403], ["O", 0.6379, 0.5237, 0.8698], ["O", 0.1589, 0.3282, 0.5946], ["N", 0.643, 0.8307, 0.8237], ["Zn", 0.1749, 0.1642, 0.6079], ["O", 0.4997, 0.9858, 0.5903], ["Ga", 0.6521, 0.0121, 0.9481], ["O", 0.9611, 0.0366, 0.8278], ["Zn", 0.7687, 0.528, 0.6714], ["Ga", 0.8166, 0.8502, 0.835], ["O", 0.9183, 0.5474, 0.6479], ["O", 0.8352, 0.9949, 0.649], ["O", 0.1589, 0.8414, 0.9633], ["O", 0.9997, 0.0002, 0.9622], ["Zn", 0.5874, 0.9267, 0.7123], ["N", 0.5966, 0.0916, 0.9182], ["N", 0.3945, 0.3475, 0.9055], ["O", 0.7966, 0.8493, 0.8719], ["O", 0.6767, 0.3279, 0.5954], ["O", 0.3764, 0.1853, 0.6932], ["Zn", 0.6584, 0.5167, 0.773], ["Zn", 0.673, 0.6654, 0.6104], ["Zn", 0.8801, 0.0534, 0.7161], ["Zn", 0.1766, 0.0227, 0.9457], ["N", 0.4545, 0.0754, 0.6432], ["N", 0.3518, 0.1711, 0.9598], ["Zn", 0.5044, 0.3322, 0.6109], ["Zn", 0.2347, 0.935, 0.7734], ["Zn", 0.8521, 0.164, 0.6667], ["Zn", 0.8671, 0.2055, 0.7669], ["O", 0.6097, 0.6318, 0.9216], ["Zn", 0.3185, 0.9993, 0.7165], ["Zn", 0.9813, 0.457, 0.6717], ["Zn", 0.3333, 0.4971, 0.6093], ["O", 0.9925, 0.5188, 0.9647], ["Zn", 0.1591, 0.5063, 0.9461], ["N", 0.3437, 0.1754, 0.5952], ["O", 0.3375, 0.4755, 0.6474], ["O", 0.9153, 0.1029, 0.9106], ["O", 0.542, 0.21, 0.8591], ["Zn", 0.48, 0.0338, 0.8848], ["O", 0.7339, 0.1988, 0.8105], ["Zn", 0.9687, 0.1785, 0.8496], ["O", 0.1542, 0.0333, 0.9054], ["Zn", 0.3911, 0.5861, 0.6986], ["O", 0.1923, 0.2062, 0.788], ["O", 0.6811, 0.6875, 0.6479], ["Zn", 0.9911, 0.6868, 0.9449], ["Ga", 0.5137, 0.6721, 0.9489], ["Zn", 0.4225, 0.5307, 0.7558], ["O", 0.8447, 0.7082, 0.8242], ["Zn", 0.2767, 0.0567, 0.6603], ["Zn", 0.3159, 0.8174, 0.9494], ["O", 0.4852, 0.9834, 0.9656], ["O", 0.8355, 0.662, 0.5952], ["N", 0.2317, 0.062, 0.7429], ["Zn", 0.0298, 0.3138, 0.8947], ["Zn", 0.5026, 0.1567, 0.9435], ["Zn", 0.824, 0.9985, 0.61], ["O", 0.6877, 0.3535, 0.9592], ["O", 0.0178, 0.3836, 0.7821], ["Zn", 0.0072, 0.8285, 0.6115], ["Zn", 0.1261, 0.8437, 0.8997], ["Zn", 0.7659, 0.6718, 0.8925], ["O", 0.1311, 0.907, 0.8078], ["O", 0.4324, 0.6757, 0.8788], ["Zn", 0.2069, 0.1694, 0.7111], ["O", 0.2234, 0.354, 0.6978], ["O", 0.5598, 0.9019, 0.6367], ["Zn", 0.4678, 0.21, 0.8222], ["O", 0.3508, 0.5331, 0.7914], ["Zn", 0.3103, 0.7308, 0.8896], ["Zn", 0.8367, 0.4942, 0.6131], ["Zn", 0.7348, 0.7144, 0.7067], ["Zn", 0.7065, 0.2032, 0.8481], ["O", 0.669, 0.3499, 0.6948], ["O", 0.9752, 0.4394, 0.7099], ["N", 0.3381, 0.6625, 0.5951], ["O", 0.4778, 0.7835, 0.6849], ["O", 0.545, 0.5477, 0.6982], ["N", 0.6688, 0.8499, 0.9594], ["Zn", 0.046, 0.778, 0.6822], ["Zn", 0.8301, 0.8266, 0.9457], ["N", 0.0101, 0.3223, 0.6514], ["Zn", 0.5608, 0.0731, 0.7644], ["Ga", 0.9982, 0.0053, 0.6602], ["O", 0.7216, 0.8649, 0.7214], ["Zn", 0.1703, 0.6684, 0.6038], ["O", 0.6213, 0.0084, 0.8654], ["Zn", 0.3325, 0.0042, 0.6094], ["N", 0.1701, 0.836, 0.5961], ["Zn", 0.5184, 0.5104, 0.6591], ["Zn", 0.0679, 0.0674, 0.7576], ["Zn", 0.8874, 0.5917, 0.7329], ["O", 0.2998, 0.5697, 0.7329], ["Zn", 0.3189, 0.7442, 0.7432], ["Zn", 0.6176, 0.1415, 0.6145], ["O", 0.4877, 0.3925, 0.7499], ["Zn", 0.5466, 0.2332, 0.6669], ["N", 0.8201, 0.1725, 0.9622], ["O", 0.0468, 0.8796, 0.649], ["Zn", 0.9938, 0.3275, 0.6127], ["O", 0.1635, 0.3271, 0.9604], ["O", 0.4277, 0.0966, 0.7874], ["Zn", 0.5239, 0.3298, 0.8833], ["O", 0.002, 0.1953, 0.7415], ["O", 0.4922, 0.5023, 0.965], ["O", 0.991, 0.9969, 0.5953], ["Zn", 0.6363, 0.8213, 0.6599], ["Zn", 0.9333, 0.7505, 0.7894], ["Zn", 0.4232, 0.9049, 0.6633], ["Zn", 0.7753, 0.2902, 0.7164], ["O", 0.82, 0.6624, 0.9651], ["Zn", 0.0415, 0.562, 0.775], ["Zn", 0.9816, 0.1601, 0.9476], ["Zn", 0.1764, 0.3727, 0.7914], ["O", 0.5077, 0.5042, 0.5941], ["O", 0.2877, 0.8852, 0.8715], ["O", 0.021, 0.0421, 0.6954], ["Zn", 0.7524, 0.1085, 0.8957], ["O", 0.819, 0.1628, 0.5964], ["O", 0.1679, 0.1626, 0.6478], ["O", 0.6132, 0.3951, 0.807], ["O", 0.9995, 0.4911, 0.5942], ["Zn", 0.5161, 0.3656, 0.7126], ["Ga", 0.1786, 0.3287, 0.6619], ["Zn", 0.5931, 0.8245, 0.8619], ["O", 0.722, 0.2543, 0.7532], ["Zn", 0.6554, 0.511, 0.9466], ["Zn", 0.2375, 0.206, 0.8849], ["O", 0.6116, 0.6634, 0.7694], ["O", 0.4482, 0.9394, 0.734], ["O", 0.1379, 0.2856, 0.869], ["O", 0.9964, 0.4034, 0.9224], ["Zn", 0.7564, 0.3562, 0.7881], ["N", 0.861, 0.5617, 0.7706], ["Zn", 0.6853, 0.0066, 0.8094], ["N", 0.8744, 0.6651, 0.7002], ["O", 0.8742, 0.257, 0.8675], ["O", 0.9222, 0.8996, 0.7717], ["Zn", 0.1066, 0.3866, 0.7239]]}, "definitions": "The barrier for holes is the channel's valence edge less the insulator's, and that for electrons is the insulator's conduction edge less the channel's. By our own rule, the glass's valence edge passes over one filled level for every 20 anions, which in oxides usually puts it 0.2 to 0.7 eV under the highest, and with nitrogen can put it further. Its conduction edge passes over up to as many empty levels that are spread over fewer than ten atoms.", "run_times": ["r²SCAN and HSE06 on the channel's crystal (4 atoms): 11 s on 16 vCPUs (Intel Xeon).", "melt, quench and vibrations of the glass with PET-MAD, 6 runs (137 atoms): 2,970 to 6,340 s each on 4 vCPUs (AMD EPYC).", "r²SCAN relaxation of the glass in the DFT code, 6 runs (137 atoms): 300 to 869 s each on 16 vCPUs (Intel Xeon).", "levels of the glass in the DFT code, once with HSE06 and twice with dielectric-dependent PBE0, 6 runs (137 atoms): 834 to 1,335 s each on 16 vCPUs (Intel Xeon).", "melt and quench of the insulator on the channel with PET-MAD, 10 runs (329 atoms): 1,541 to 2,357 s each on 16 vCPUs (AMD EPYC).", "r²SCAN relaxation of the stack in the DFT code, 10 runs (419 atoms): 474 to 959 s each on 16 vCPUs (Intel Xeon)."]}